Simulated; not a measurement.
{"formula": "V6RhAu", "space_group": "Pm-3", "property": "Mössbauer parameters", "of": {"nucleus": "197Au"}, "method": {"name": "r²SCAN", "program": "dft", "known_error": "Those of linear gold(I) were 11 to 38% too small, and those of square-planar gold(III) up to 1.9 mm/s off, most of all where the measured one is near zero. These runs use the DFT code's usual PAW data, as the ground state did."}, "notes": ["The hyperfine field rests on the calculated magnetic order, leaves out its orbital and dipolar parts, which can be as large, and isn't given as a value. It has hardly been tested at this nucleus, and may be several times off.", "Spin–orbit coupling is left out, which can move the gradients at and beside Au. In our tests it moved some heavy elements' by next to nothing, and Bi's in Bi₂Se₃ by over half.", "The gradients are those of the magnetic state, whose order, uneven filling of the orbitals or slight distortion can give a site a gradient or an asymmetry that the structure's symmetry forbids.", "The line was fitted to shifts from −1.47 to +2.45 mm/s, so one outside that range may be further off.", "The remaining notes are on the crystal's structure and ground state.", "r²SCAN can give a metal moments that are too large, or that the real one lacks, and can choose the wrong order."], "structure": {"cell": {"a": 4.805}, "sites": [["V", "6f", 0.2443, 0, 0.5], ["Rh", "1a", 0, 0, 0], ["Au", "1b", 0.5, 0.5, 0.5]], "relaxed_in": "r²SCAN", "starting_structure": "a calculated one, made by putting other elements into a structure from the Materials Project or the Crystallography Open Database and relaxing it with the learned potential PET-OMat"}, "values": {"sites": {"Au": {"isomer_shift_mm_per_s": null, "quadrupole_splitting_mm_per_s": -0.07, "Vzz_1e21_V_per_m2": -0.64, "asymmetry": 0.76, "Vzz_axis": "along ⟨100⟩", "contact_hyperfine_field_T": null}}}, "ground_state": {"method": "r²SCAN", "program": "dft", "energy_above_hull_meV_per_atom": 24, "magnetic_order": "antiferromagnetic"}, "notes_on_the_results": {"notes": ["The parameters are for atoms at rest. Velocities are for the γ ray of 77.3 keV. The splitting has the sign of eQVzz, for the ground level's tabulated quadrupole moment Q of +547 mb (Stone, IAEA, INDC(NDS)-0833, 2021).", "At Au the isomer shift comes out as +6.43 mm/s.", "At Au the calculation gives a contact hyperfine field of zero.", "By Löwdin's projections in the DFT code, Au's d orbitals hold 9.41 electrons, and dxy + dx²−y² − (dxz + dyz)/2 − dz² is 0.00, with z along the axis of Vzz. These counts move charge from anions to cations, so they compare only between sites with like neighbours, and to about 0.03 electron. A positive imbalance makes Vzz more positive, but uneven p orbitals, which aren't counted, often outweigh it.", "The isomer shift is against a source in Pt, from the density at the nucleus by a straight line that is fitted to the measured shifts of 12 sites. It misses those by nearly a fifth of their range, so the shift isn't given as a value.", "The structure's symmetry would allow no gradient at Au, but the magnetic order, or a distortion too slight to be shown, breaks that symmetry."]}, "run_times": {"this_property": ["r²SCAN single point with electric field gradients (8 atoms, 3,456 k-points, spin-polarised): 2.5 min on 16 vCPUs (Intel Xeon).", "r²SCAN single point with electric field gradients on a coarser k-mesh as a check (8 atoms, 1,694 k-points, spin-polarised): 2.0 min on 16 vCPUs (Intel Xeon).", "r²SCAN single point (8 atoms, 768 k-points, spin-polarised): 2.1 min on 16 vCPUs (AMD EPYC).", "Together these used 1.8 vCPU-hours."]}}